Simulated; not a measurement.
{"material": "amorphous SiO₂/largely crystalline HfO₂ with an oxide layer of 50% Ga and 50% Sc, at 3.6×10¹⁴ cations/cm²", "family": "thinner and thicker dipole layers between amorphous silica and largely crystalline hafnia", "design": {"dopant": "Sc", "codopant": "Ga", "share": 50, "cations": 4}, "added_cations_1e14_per_cm2": {"Ga": 1.81, "Sc": 1.81}, "method": "Learned potentials made this structure. NEP89 quenched the two films, and PET-MAD relaxed them, and then, with every mass set to 25 u, melted the middle of the stack at 5000 K, held it at 3200 K for 4.5 ps, cooled it to 1400 K in 9 ps and then to 100 K, and relaxed it. r²SCAN at 500 eV (PAW, Γ point, dipole correction) then relaxed it for up to 12 steps, towards 0.12 eV/Å. Atoms tagged 0 stayed where the potentials put them, and those tagged 2 moved as one body. The undoped stacks' and crystalline oxides' values were calculated beforehand in the DFT code, with the same PAW files. A threshold shift is the vacuum step of a blank, which is the same stack with a layer of HfO₂, less this stack's. The blank's layer has as many cations as this one. What HSE06 adds to the blank is taken from a blank with eight. No cell was tested for whether bonds still join the silica to the hafnia.", "check_against_measurements": "At this dose the method failed its check. With La, Al and Y, mean shifts from the blank were 0.165 V off, where predicting no shift gives 0.166, though the three came out in the measured order. From the stack with no layer, which wasn't the check's zero, they were 0.05 V off. The measured values were interpolated or scaled from other doses, and the other elements and quantities are unchecked at this one. No measured shift was compared for Ga. Measured with Sc alone, in other stacks: −0.05 V for a whole film of its oxide, with fixed charge taken out (Adachi et al., ECS Transactions 11(4), 157, 2007).", "limits": "There is no silicon channel, gate metal or fixed charge, and the layer was put at the interface by hand. The potentials have no explicit long-range electrostatics. PET-MAD's energies favour large dipoles more than r²SCAN's do, so it probably exaggerates differences between layers. The slab's free faces can set its gap. The melt's height is fixed by an assumed volume for each oxide, which the added thickness mostly repeats.", "note": "This is one small glass. Its step scatters from glass to glass by 0.6 to 1.2 V, depending on the layer, so only the mean of many is a prediction. A state's shares are as the DFT code divides it among the atoms, and another division would give other shares.", "zero_of_the_shifts": "The blank only adds HfO₂ to HfO₂, which should shift nothing, yet its vacuum step lies 0.21 ± 0.05 V from that of the stack with no layer, for an unknown cause. So the zero of these shifts is unsure by about that much, and those from the blank were mostly more negative than the measured ones. This layer's mean shift is negative from the blank and positive from the stack with no layer, so the calculation doesn't show which way it moves a threshold.", "threshold_shift_of_all_cells_V": {"mean": -0.055, "standard_error": 0.077, "cells": 127, "mean_from_the_stack_with_no_layer": 0.153}, "r2SCAN": {"vacuum_step_hafnia_less_silica_eV": -0.709, "slab_gap_eV": 3.986, "highest_filled_state_shares": {"O": 0.95, "Si": 0.0, "Hf": 0.05, "Ga": 0.0, "Sc": 0.0}, "lowest_empty_state_shares": {"O": 0.37, "Si": 0.03, "Hf": 0.05, "Ga": 0.06, "Sc": 0.49}, "threshold_shift_V": -0.679, "largest_force_left_eV_per_angstrom": 0.235, "dopants": {"Ga": {"effective_coordination_number": 3.9, "oxygen_bond_angstrom": 1.851, "share_of_its_oxygens_on_Si": 0.57, "share_of_its_oxygens_on_Hf": 0.57}, "Sc": {"effective_coordination_number": 4.64, "oxygen_bond_angstrom": 2.053, "share_of_its_oxygens_on_Si": 0.6, "share_of_its_oxygens_on_Hf": 0.6}}, "Si_O_Si_bridges": 42, "oxygens_on_one_Si": 12, "O_O_bonds": 0}, "structure_from_the_learned_potentials": {"cell_angstrom": [10.5, 10.5, 28.0], "elements": "O O Si O Si O O O O O Si Si O O O O O O O Si O O Si O O O O O Si O O O O Si O Si O Si O O Si O O O Si O O O Si O Si Si Si Si Si O O O O O O O O O Si Si Si Si O Si O Si O O O Hf O O O O O O O Hf Hf O O O O O Hf Hf O O O O O O Hf Hf O O Hf O Hf O O Hf Hf O Hf Hf O O Hf O Hf O O Hf O O O O O O Hf O Hf O O Hf O O O Hf O Hf Hf O O Hf Hf O Ga O Sc O O Sc O O O Ga", "tags": "1110110010000111110001001100101010111010100110110100000000110000011111112122121211122221112122111121111112211221122212222121222211221112112221121111111111", "positions_angstrom": [[3.197, 3.278, 11.476], [10.218, 3.989, 9.429], [1.986, 0.589, 9.698], [2.556, 7.418, 8.896], [10.472, 2.909, 10.622], [9.988, 0.717, 14.707], [2.048, 0.667, 8.069], [3.734, 3.728, 6.136], [1.5, 9.57, 10.048], [0.396, 8.59, 7.852], [4.088, 7.032, 8.546], [5.14, 9.681, 7.017], [4.251, 5.845, 7.458], [2.402, 1.191, 13.133], [6.191, 8.013, 14.29], [6.902, 3.851, 12.572], [0.21, 7.277, 10.157], [0.045, 6.616, 12.762], [7.866, 5.01, 7.747], [4.957, 4.532, 6.82], [5.914, 10.472, 8.218], [8.168, 0.026, 9.589], [1.022, 4.642, 8.709], [4.654, 8.32, 7.756], [6.617, 1.737, 10.873], [6.331, 8.758, 10.296], [7.579, 8.41, 8.047], [7.849, 2.363, 8.486], [9.783, 9.692, 14.987], [9.134, 9.117, 5.975], [0.681, 3.768, 11.813], [1.551, 3.405, 7.798], [6.92, 4.386, 10.058], [1.189, 8.236, 9.2], [4.46, 10.077, 14.12], [9.717, 6.908, 11.383], [4.666, 8.216, 12.189], [7.139, 3.821, 8.566], [2.553, 5.632, 12.471], [9.204, 5.132, 5.604], [2.147, 4.481, 11.462], [6.347, 9.361, 5.941], [3.873, 10.435, 6.344], [2.054, 5.006, 9.896], [4.691, 8.514, 13.813], [7.524, 7.031, 5.86], [6.504, 6.436, 11.826], [0.903, 1.686, 10.156], [2.306, 0.413, 6.486], [3.312, 0.858, 10.614], [7.704, 5.474, 6.198], [7.001, 9.549, 9.042], [0.225, 5.644, 5.991], [2.143, 3.384, 6.256], [7.676, 8.526, 6.422], [5.615, 3.677, 8.037], [6.231, 4.824, 5.792], [2.024, 1.841, 5.752], [4.81, 6.665, 9.928], [9.048, 2.237, 10.938], [0.423, 7.21, 5.535], [0.58, 5.734, 7.585], [1.295, 9.807, 5.82], [1.266, 4.502, 5.427], [0.193, 8.676, 6.26], [5.552, 7.559, 11.03], [7.302, 4.999, 11.463], [7.939, 1.581, 9.948], [8.84, 5.493, 11.373], [6.445, 2.206, 12.427], [4.858, 1.935, 12.73], [3.386, 1.76, 12.008], [9.288, 6.949, 20.739], [9.221, 3.845, 14.59], [7.539, 9.702, 22.512], [5.791, 8.413, 22.133], [3.992, 0.292, 18.838], [2.293, 4.429, 20.549], [4.041, 5.64, 18.903], [4.043, 2.019, 22.571], [3.479, 7.736, 14.489], [9.169, 6.547, 16.873], [7.476, 5.708, 18.956], [9.295, 3.171, 22.137], [0.54, 0.585, 21.038], [5.797, 4.421, 20.552], [0.544, 2.019, 22.566], [7.556, 0.195, 18.965], [0.771, 0.661, 18.903], [0.82, 6.033, 15.191], [9.289, 8.414, 22.131], [0.453, 7.549, 16.678], [4.036, 9.704, 22.507], [7.54, 7.262, 22.559], [5.988, 3.035, 15.366], [9.239, 1.276, 17.272], [2.998, 3.194, 18.035], [4.535, 8.214, 18.421], [7.54, 5.83, 21.032], [9.528, 10.217, 18.405], [6.984, 8.17, 17.895], [6.319, 10.242, 16.388], [5.835, 9.881, 18.316], [3.85, 1.219, 16.048], [2.533, 8.745, 18.552], [4.038, 7.264, 22.558], [4.04, 4.459, 22.504], [2.532, 1.361, 17.709], [10.054, 2.462, 16.034], [0.536, 9.705, 22.503], [4.039, 5.832, 21.032], [7.292, 4.41, 15.414], [2.198, 6.902, 17.459], [7.545, 2.017, 22.573], [4.041, 0.585, 21.045], [0.542, 4.46, 22.5], [7.608, 7.802, 16.042], [5.794, 9.672, 20.554], [2.291, 6.952, 20.735], [5.795, 3.168, 22.139], [2.293, 1.7, 20.75], [2.307, 9.748, 16.925], [5.79, 6.946, 20.742], [9.325, 9.167, 16.557], [2.288, 9.675, 20.549], [9.293, 4.424, 20.549], [2.294, 3.171, 22.135], [5.794, 1.696, 20.757], [5.62, 1.05, 15.064], [8.234, 3.771, 16.986], [9.291, 1.7, 20.753], [7.542, 0.583, 21.046], [1.405, 1.719, 16.065], [8.507, 8.898, 14.362], [6.378, 6.067, 16.407], [2.29, 8.416, 22.128], [8.129, 6.26, 14.341], [5.748, 6.505, 18.307], [0.54, 5.834, 21.027], [7.545, 4.458, 22.507], [9.285, 9.675, 20.552], [9.26, 4.91, 18.295], [2.186, 4.911, 18.361], [0.541, 7.264, 22.554], [9.882, 5.493, 14.161], [7.083, 1.315, 13.583], [2.419, 0.309, 14.91], [0.354, 3.905, 17.37], [0.422, 8.543, 18.458], [1.881, 6.934, 13.741], [0.454, 5.784, 18.997], [0.675, 8.781, 14.88], [8.666, 8.088, 11.675], [7.692, 7.706, 13.151]]}, "structure_after_r2SCAN": {"cell_angstrom": [10.5, 10.5, 28.0], "elements": "O O Si O Si O O O O O Si Si O O O O O O O Si O O Si O O O O O Si O O O O Si O Si O Si O O Si O O O Si O O O Si O Si Si Si Si Si O O O O O O O O O Si Si Si Si O Si O Si O O O Hf O O O O O O O Hf Hf O O O O O Hf Hf O O O O O O Hf Hf O O Hf O Hf O O Hf Hf O Hf Hf O O Hf O Hf O O Hf O O O O O O Hf O Hf O O Hf O O O Hf O Hf Hf O O Hf Hf O Ga O Sc O O Sc O O O Ga", "tags": "1110110010000111110001001100101010111010100110110100000000110000011111112122121211122221112122111121111112211221122212222121222211221112112221121111111111", "positions_angstrom": [[3.256, 3.244, 11.245], [10.249, 3.959, 9.448], [2.055, 0.574, 9.699], [2.556, 7.418, 8.896], [10.542, 2.884, 10.64], [9.942, 1.209, 14.815], [2.048, 0.667, 8.069], [3.734, 3.728, 6.136], [1.533, 9.565, 10.05], [0.396, 8.59, 7.852], [4.088, 7.032, 8.546], [5.14, 9.681, 7.017], [4.251, 5.845, 7.458], [2.575, 1.238, 13.058], [6.452, 8.208, 14.233], [7.071, 3.887, 12.517], [0.198, 7.285, 10.09], [0.318, 6.77, 12.653], [7.866, 5.01, 7.747], [4.957, 4.532, 6.82], [5.914, 10.472, 8.218], [8.193, 0.016, 9.558], [1.022, 4.642, 8.709], [4.654, 8.32, 7.756], [6.659, 1.782, 10.797], [6.37, 8.78, 10.321], [7.579, 8.41, 8.047], [7.849, 2.363, 8.486], [10.108, 10.157, 15.009], [9.134, 9.117, 5.975], [0.78, 3.765, 11.801], [1.551, 3.405, 7.798], [7.011, 4.44, 10.038], [1.189, 8.236, 9.2], [4.799, 10.256, 14.112], [9.805, 6.968, 11.388], [4.71, 8.233, 12.225], [7.139, 3.821, 8.566], [2.779, 5.557, 12.403], [9.204, 5.132, 5.604], [2.235, 4.453, 11.391], [6.347, 9.361, 5.941], [3.873, 10.435, 6.344], [2.059, 5.057, 9.868], [4.946, 8.682, 13.822], [7.524, 7.031, 5.86], [6.566, 6.447, 11.791], [0.996, 1.675, 10.187], [2.306, 0.413, 6.486], [3.425, 0.808, 10.558], [7.704, 5.474, 6.198], [7.001, 9.549, 9.042], [0.225, 5.644, 5.991], [2.143, 3.384, 6.256], [7.676, 8.526, 6.422], [5.615, 3.677, 8.037], [6.231, 4.824, 5.792], [2.024, 1.841, 5.752], [4.813, 6.72, 9.941], [9.123, 2.184, 10.92], [0.423, 7.21, 5.535], [0.58, 5.734, 7.585], [1.295, 9.807, 5.82], [1.266, 4.502, 5.427], [0.193, 8.676, 6.26], [5.612, 7.563, 11.054], [7.402, 5.067, 11.44], [7.996, 1.572, 9.922], [8.943, 5.57, 11.402], [6.552, 2.292, 12.339], [4.964, 2.119, 12.643], [3.531, 1.792, 11.905], [9.966, 7.232, 20.785], [9.694, 4.187, 14.647], [8.216, 9.984, 22.558], [6.469, 8.695, 22.178], [4.538, 0.51, 18.791], [2.97, 4.712, 20.595], [4.696, 5.887, 18.94], [4.72, 2.302, 22.617], [3.677, 7.978, 14.516], [9.92, 6.917, 16.899], [8.181, 6.053, 19.0], [9.972, 3.453, 22.183], [1.218, 0.868, 21.084], [6.474, 4.703, 20.598], [1.222, 2.302, 22.612], [8.196, 0.435, 19.012], [1.506, 0.832, 18.936], [1.29, 6.604, 15.016], [9.967, 8.696, 22.177], [1.357, 8.126, 16.523], [4.713, 9.986, 22.553], [8.217, 7.544, 22.605], [6.585, 3.18, 15.428], [9.946, 1.673, 17.554], [3.549, 3.439, 17.983], [5.14, 8.475, 18.526], [8.218, 6.112, 21.078], [10.174, 10.48, 18.469], [7.584, 8.457, 17.931], [6.8, 10.604, 16.476], [6.459, 10.146, 18.381], [4.264, 1.444, 15.984], [3.168, 9.048, 18.651], [4.715, 7.546, 22.604], [4.718, 4.741, 22.55], [3.081, 1.624, 17.645], [10.539, 2.763, 16.114], [1.214, 9.987, 22.549], [4.716, 6.115, 21.078], [7.806, 4.631, 15.521], [2.846, 7.164, 17.459], [8.222, 2.3, 22.619], [4.718, 0.868, 21.09], [1.22, 4.742, 22.546], [8.369, 7.944, 16.187], [6.472, 9.954, 20.6], [2.969, 7.234, 20.78], [6.472, 3.45, 22.185], [2.971, 1.982, 20.796], [2.804, 9.779, 16.84], [6.468, 7.228, 20.788], [9.904, 9.547, 16.588], [2.965, 9.958, 20.595], [9.97, 4.707, 20.595], [2.971, 3.454, 22.181], [6.471, 1.979, 20.803], [6.044, 1.251, 15.105], [8.836, 4.088, 17.066], [9.969, 1.982, 20.799], [8.22, 0.865, 21.092], [1.797, 1.796, 16.066], [8.924, 9.138, 14.463], [6.991, 6.296, 16.523], [2.967, 8.698, 22.174], [8.548, 6.549, 14.426], [6.394, 6.786, 18.41], [1.217, 6.117, 21.073], [8.222, 4.74, 22.553], [9.962, 9.957, 20.598], [9.958, 5.287, 18.287], [2.841, 5.213, 18.354], [1.218, 7.546, 22.6], [10.313, 5.838, 14.225], [7.225, 1.339, 13.42], [2.833, 0.426, 14.848], [0.989, 4.293, 17.269], [1.051, 8.777, 18.448], [2.31, 7.138, 13.378], [1.153, 6.025, 19.073], [1.108, 9.506, 14.737], [8.793, 8.181, 11.707], [7.985, 8.013, 13.283]]}, "run_times": ["melt and quench of 2 cells with the learned potential PET-MAD, 64 runs (154 atoms): 1,962 to 5,348 s each on 4 vCPUs (AMD EPYC, Intel Xeon).", "r²SCAN relaxation, 128 runs (154 atoms): 89 to 797 s each on 16 vCPUs (AMD EPYC, Intel Xeon).", "HSE06 single point, 4 runs (154 atoms): 390 to 873 s each on 16 vCPUs (AMD EPYC, Intel Xeon)."]}